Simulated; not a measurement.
{"formula": "GdFeO3", "space_group": "Pnma", "property": "the elastic constants, and the bulk, shear and Young's moduli", "method": {"name": "small strains, starting from the crystal as relaxed in r²SCAN+U (U = 2.5 eV on Fe)", "program": "our DFT code", "run_in": "r²SCAN+U", "as_run": ["Our DFT code strained the relaxed crystal, in r²SCAN+U."], "in_general": "The cell is strained slightly along each independent direction, its atoms are relaxed, and the elastic constants are read from the stresses, in the ground state's own method and magnetic order. The moduli are Hill's means for a dense polycrystal at 0 K. They say how a perfect crystal gives at first, and nothing of when it yields or breaks. Our DFT code, VASP or ABINIT gives the forces and stresses, and our own scripts fit the constants to them. Outside our DFT code they also relax the atoms, and they correct VASP's stress for its cutoff."}, "notes": ["Our DFT code strained the relaxed crystal, in r²SCAN+U."], "values": {"bulk_modulus_in_GPa": 191, "shear_modulus_in_GPa": 88, "Young's_modulus_in_GPa": 228}, "structure": {"cell": {"a": 5.619, "b": 7.684, "c": 5.348}, "sites": [["Gd", "4c", 0.0638, 0.25, 0.4832], ["Fe", "4a", 0, 0, 0], ["O", "4c", 0.4653, 0.25, 0.604], ["O", "8d", 0.1988, 0.554, 0.6968]], "relaxed_in": "r²SCAN+U (U = 2.5 eV on Fe)", "starting_structure": "a measured one from the Crystallography Open Database"}, "notes_on_the_results": {"notes": ["Elastic constants in GPa (atoms relaxed under strains of about 1%, x along a and y in the plane of a and b): C₁₁ = 297, C₁₂ = 141, C₁₃ = 145, C₂₂ = 288, C₂₃ = 131, C₃₃ = 301, C₄₄ = 91.2, C₅₅ = 81.4, C₆₆ = 115.", "A polycrystal, by Hill's mean: bulk modulus 191 GPa, shear modulus 87.8 GPa, Young's modulus 228 GPa, Poisson's ratio 0.30."]}, "run_times": {"this_calculation": ["Our DFT code, r²SCAN+U relaxation in a fixed cell for the elastic constants, 7 runs (20 atoms, 90 k-points, spin-polarised): from 2.5 min (8 steps) to 7.2 min (6 steps) on 16 vCPUs, summing to 29 min."]}}